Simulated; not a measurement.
{"formula": "NaInBr4", "space_group": "P2_12_12_1", "property": "electric field gradients and quadrupole couplings", "method": {"name": "r²SCAN+rVV10", "program": "dft", "known_error": "In our tests on 74 crystals, 83 quadrupole couplings of various elements lay typically 10% from the measured ones, and within 25% four times in five, though small ones can be far off."}, "notes": ["The gradients are for atoms at rest. Vzz is the tensor's principal value of largest size. A coupling is the size of eQVzz/h, for the isotope's tabulated quadrupole moment Q (Stone, IAEA, INDC(NDS)-0833, 2021). A site's number counts its element's sites in the structure's order.", "Spin–orbit coupling is left out, which can move the gradients at and beside In. In our tests it moved some heavy elements' by next to nothing, and Bi's in Bi₂Se₃ by over half.", "The remaining notes are on the crystal's structure and ground state.", "The gap of a halide in r²SCAN+rVV10 is typically 25 to 35% too narrow, by our tests."], "values": {"sites": {"Na": {"Vzz_1e21_V_per_m2": -0.43, "asymmetry": 0.31, "isotope": "23Na", "quadrupole_coupling_size_MHz": 1.08, "highest_NQR_line_MHz": 0.547}, "In": {"Vzz_1e21_V_per_m2": 2.7, "asymmetry": 0.76, "isotope": "115In", "quadrupole_coupling_size_MHz": 50.3, "highest_NQR_line_MHz": 7.98}, "Br1": {"Vzz_1e21_V_per_m2": 36.3, "asymmetry": 0.17, "Vzz_axis": "towards a neighbouring In", "isotope": "79Br", "quadrupole_coupling_size_MHz": 271, "highest_NQR_line_MHz": 136}, "Br2": {"Vzz_1e21_V_per_m2": 36.6, "asymmetry": 0.31, "Vzz_axis": "along a (towards a neighbouring In)", "isotope": "79Br", "quadrupole_coupling_size_MHz": 273, "highest_NQR_line_MHz": 139}, "Br3": {"Vzz_1e21_V_per_m2": 32.8, "asymmetry": 0.29, "Vzz_axis": "towards a neighbouring In", "isotope": "79Br", "quadrupole_coupling_size_MHz": 245, "highest_NQR_line_MHz": 124}, "Br4": {"Vzz_1e21_V_per_m2": 36.3, "asymmetry": 0.27, "Vzz_axis": "towards a neighbouring In", "isotope": "79Br", "quadrupole_coupling_size_MHz": 271, "highest_NQR_line_MHz": 137}}}, "structure": {"cell": {"a": 6.72, "b": 10.336, "c": 10.827}, "sites": [["Na", "4a", 0.0565, 0.0328, 0.145], ["In", "4a", 0.0289, 0.7431, 0.7867], ["Br", "4a", 0.1478, 0.5491, 0.9069], ["Br", "4a", 0.1527, 0.7529, 0.2086], ["Br", "4a", 0.1772, 0.9458, 0.8835], ["Br", "4a", 0.1876, 0.7427, 0.576]], "relaxed_in": "r²SCAN+rVV10", "starting_structure": "a measured one from the Crystallography Open Database"}, "ground_state": {"method": "r²SCAN+rVV10", "program": "dft", "energy_above_hull_meV_per_atom": 35, "magnetic_order": "none"}, "notes_on_the_results": {"notes": ["By Löwdin's projections, Br1's p orbital along the axis of Vzz holds 1.59 electrons, and the two across it 1.92 each on average; Br2's p orbital along the axis of Vzz holds 1.59 electrons, and the two across it 1.92 each on average; Br4's p orbital along the axis of Vzz holds 1.59 electrons, and the two across it 1.92 each on average. These counts move charge from anions to cations, so they compare only between sites with like neighbours, and to about 0.03 electron. In our tests such counts followed large changes of a gradient, but not always those of about 10%."]}, "run_times": {"this_property": ["r²SCAN+rVV10 single point with electric field gradients (24 atoms, 54 k-points): 22 s on 16 vCPUs (AMD EPYC).", "r²SCAN+rVV10 single point (24 atoms, 54 k-points): 27 s on 16 vCPUs (AMD EPYC).", "Together these used 13 vCPU-minutes."]}}